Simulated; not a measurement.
{"formula": "C4H5CdClN2O3", "space_group": "P2_1/c", "property": "electric field gradients and quadrupole couplings", "method": {"name": "r²SCAN+rVV10", "program": "dft", "known_error": "In our tests on 74 crystals, 83 quadrupole couplings of various elements lay typically 10% from the measured ones, and within 25% four times in five, though small ones can be far off."}, "notes": ["The gradients are for atoms at rest. Vzz is the tensor's principal value of largest size. A coupling is the size of eQVzz/h, for the isotope's tabulated quadrupole moment Q (Stone, IAEA, INDC(NDS)-0833, 2021). A site's number counts its element's sites in the structure's order.", "Our tests had no ²H, and no ¹⁴N in a molecule. Where water or a CH₃, NH₃ or NH₄ group turns, a measured coupling is an average, and can be far smaller.", "The remaining notes are on the crystal's structure and ground state.", "The gap in r²SCAN+rVV10 is typically 20 to 30% too narrow, by our tests."], "caution": "Some of these results are doubtful; see the notes after them.", "values": {"sites": {"Cd": {"Vzz_1e21_V_per_m2": -3.73, "asymmetry": 0.63}, "C1": {"Vzz_1e21_V_per_m2": 3.6, "asymmetry": 0.34}, "C2": {"Vzz_1e21_V_per_m2": -1.48, "asymmetry": 0.48}, "C3": {"Vzz_1e21_V_per_m2": -2.75, "asymmetry": 0.13}, "C4": {"Vzz_1e21_V_per_m2": 1.79, "asymmetry": 0.45}, "O1": {"Vzz_1e21_V_per_m2": -11.2, "asymmetry": 0.79, "isotope": "17O", "quadrupole_coupling_size_MHz": 6.9, "highest_NQR_line_MHz": 1.89}, "O2": {"Vzz_1e21_V_per_m2": -10.7, "asymmetry": 0.99, "isotope": "17O", "quadrupole_coupling_size_MHz": 6.62, "highest_NQR_line_MHz": 1.75}, "O3": {"Vzz_1e21_V_per_m2": -12.8, "asymmetry": 0.82, "isotope": "17O", "quadrupole_coupling_size_MHz": 7.95, "highest_NQR_line_MHz": 2.17}, "N1": {"Vzz_1e21_V_per_m2": 6.99, "asymmetry": 0.83, "isotope": "14N", "quadrupole_coupling_size_MHz": 3.45, "highest_NQR_line_MHz": 3.31}, "N2": {"Vzz_1e21_V_per_m2": 5.53, "asymmetry": 0.78, "isotope": "14N", "quadrupole_coupling_size_MHz": 2.74, "highest_NQR_line_MHz": 2.59}, "H1": {"Vzz_1e21_V_per_m2": 3.13, "asymmetry": 0.12, "isotope": "2H", "quadrupole_coupling_size_MHz": 0.216, "highest_NQR_line_MHz": 0.169}, "H2": {"Vzz_1e21_V_per_m2": 2.82, "asymmetry": 0.08, "isotope": "2H", "quadrupole_coupling_size_MHz": 0.195, "highest_NQR_line_MHz": 0.15}, "H3": {"Vzz_1e21_V_per_m2": 2.94, "asymmetry": 0.06, "isotope": "2H", "quadrupole_coupling_size_MHz": 0.203, "highest_NQR_line_MHz": 0.155}, "H4": {"Vzz_1e21_V_per_m2": 3.15, "asymmetry": 0.15, "isotope": "2H", "quadrupole_coupling_size_MHz": 0.218, "highest_NQR_line_MHz": 0.171}, "H5": {"Vzz_1e21_V_per_m2": 3.85, "asymmetry": 0.11, "isotope": "2H", "quadrupole_coupling_size_MHz": 0.266, "highest_NQR_line_MHz": 0.207}, "Cl": {"Vzz_1e21_V_per_m2": -5.16, "asymmetry": 0.67, "Vzz_axis": "at 26° to the line to its nearest atom, an H", "isotope": "35Cl", "quadrupole_coupling_size_MHz": 10.2, "highest_NQR_line_MHz": 5.46}}}, "structure": {"cell": {"a": 6.837, "b": 10.279, "c": 10.858, "beta": 112.74}, "sites": [["Cd", "4e", 0.1859, 0.141, 0.4989], ["C", "4e", 0.2248, 0.1442, 0.2106], ["C", "4e", 0.2423, 0.0725, 0.0972], ["C", "4e", 0.2622, 0.5681, 0.4491], ["C", "4e", 0.2745, 0.5597, 0.5791], ["O", "4e", 0.192, 0.235, 0.6984], ["O", "4e", 0.2396, 0.0781, 0.3123], ["O", "4e", 0.4422, 0.6441, 0.9097], ["N", "4e", 0.213, 0.1391, 0.9856], ["N", "4e", 0.2247, 0.0529, 0.8979], ["H", "4e", 0.2107, 0.0868, 0.8066], ["H", "4e", 0.2784, 0.649, 0.3904], ["H", "4e", 0.3007, 0.6385, 0.6492], ["H", "4e", 0.3726, 0.5651, 0.8606], ["H", "4e", 0.3932, 0.6467, 0.9828], ["Cl", "4e", 0.2177, 0.589, 0.1139]], "relaxed_in": "r²SCAN+rVV10", "starting_structure": "a measured one from the Crystallography Open Database"}, "ground_state": {"method": "r²SCAN+rVV10", "program": "dft", "energy_above_hull_meV_per_atom": 164, "magnetic_order": "none"}, "notes_on_the_results": {"notes": ["By Löwdin's projections, Cl's p orbital along the axis of Vzz holds 1.93 electrons, and the two across it 1.88 each on average. These counts move charge from anions to cations, so they compare only between sites with like neighbours, and to about 0.03 electron. In our tests an imbalance of under 0.2 electron followed the gradient poorly.", "Where the asymmetry is near 1, Vzz's sign and axis say little."]}, "run_times": {"this_property": ["r²SCAN+rVV10 single point with electric field gradients (64 atoms, 60 k-points): 34 s on 16 vCPUs (AMD EPYC).", "r²SCAN+rVV10 single point (64 atoms, 60 k-points): 47 s on 16 vCPUs (AMD EPYC).", "Together these used 22 vCPU-minutes."]}}